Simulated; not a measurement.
{"formula": "Sr3Fe2(SeO3)6", "space_group": "R-3c", "property": "relaxed structure and formation energy", "method": {"name": "r²SCAN+U (U = 2.5 eV on Fe)", "program": "dft", "known_error": "On oxides and halides with a U in our tests, it missed measured formation enthalpies by 0.03 eV per atom and volumes by 1% on average. Its competing phases and elements may have used any of our builds. Put on one zero, their energies agreed within 0.13 meV per atom in nine of ten, but about one magnetic run in fifty ended in another state."}, "notes": ["A learned potential took the relaxation's first steps, and DFT finished it. No distortion of lower symmetry was looked for, except any that an order of spins or orbitals brings, so the crystal may be unstable against one.", "The hull is built from a list of measured and predicted phases of these elements, in the same method. Most of those were relaxed by a learned potential and then loosely by DFT, which in a few left the potential's cell as it was.", "The energies of the metals with a U, and of O₂, F₂ and Cl₂, each have a shift that is fitted to measured formation enthalpies.", "A label such as Fe1 counts that element's sites, in the structure's order.", "The formation energy is relative to fcc Sr (ferromagnetic in r²SCAN, unlike the real metal; the moments lower that metal by about 8 meV per Sr atom), Fe's fitted energy, trigonal Se and O₂'s fitted energy.", "Our list of phases has no other structure of this formula, so none was compared.", "In our tests on oxides, the gap in r²SCAN with a U missed measured ones by 0.5 eV on average, and was about as often too wide as too narrow.", "r²SCAN+U can choose the wrong magnetic order, or give one to a crystal that really has none."], "structure": {"cell": {"a": 8.823, "c": 39.382}, "sites": [["Sr", "18e", 0.4124, 0, 0.25], ["Fe", "6a", 0, 0, 0.25], ["Fe", "6b", 0, 0, 0], ["Se", "36f", 0.0019, 0.2859, 0.8043], ["O", "36f", 0.0386, 0.1973, 0.0313], ["O", "36f", 0.0619, 0.2379, 0.3882], ["O", "36f", 0.0968, 0.2141, 0.2194]], "relaxed_in": "r²SCAN+U (U = 2.5 eV on Fe)", "before_relaxation": {"source": "a calculated one from the Materials Project", "space_group": "R-3c", "cell": {"a": 8.921, "c": 40.211}, "sites": [["Sr", "18e", 0.4117, 0, 0.25], ["Fe", "6a", 0, 0, 0.25], ["Fe", "6b", 0, 0, 0], ["Se", "36f", 0.0027, 0.2869, 0.8039], ["O", "36f", 0.0413, 0.1982, 0.0311], ["O", "36f", 0.0604, 0.2349, 0.3883], ["O", "36f", 0.0967, 0.2144, 0.2198]]}}, "values": {"formation_energy_eV_per_atom": -1.711, "energy_above_hull_meV_per_atom": 0, "band_gap_eV": 2.56, "gap_is_direct": false, "least_direct_gap_eV": 2.58, "density_g_per_cm3": 4.26, "volume_Å3_per_atom": 15.26, "magnetic_order": "ferrimagnetic", "kind_of_order_is_decided_in_this_method": true, "net_moment_μB_per_formula_unit": 0.0, "dimensions_of_bonding": 3, "is_polar": false, "nearest_neighbours_Å": {"Se–O": 1.67, "Fe–O": 2.02, "Sr–O": 2.58}, "neighbours": {"Sr": "8 O at 2.58 to 2.66 Å [distorted SrO₈ triangular dodecahedron]", "Fe1 and Fe2": "6 O at 2.02 to 2.03 Å [FeO₆ octahedron, angles 87 to 95°]", "Se": "3 O (1 at 1.67 and 2 at 1.73 Å) [SeO₃ trigonal pyramid]", "O1 and O3": "1 Se at 1.73 Å, 1 Fe at 2.02 to 2.03 Å (Se–O–Fe 122 to 129°) and 1 Sr at 2.59 to 2.64 Å", "O2": "1 Se at 1.67 Å and 2 Sr at 2.58 and 2.66 Å"}, "shortest_distances_of_other_pairs_Å": {"Sr–Fe": 3.64}, "lowest_mixture_of_other_formulas": [{"formula": "SrFe2(SeO3)4", "space_group": "P2/m", "share_of_atoms": 0.655, "formation_energy_eV_per_atom": -1.446, "structure_is_from": "the Materials Project"}, {"formula": "SrSeO3", "space_group": "P2_1/m", "share_of_atoms": 0.345, "formation_energy_eV_per_atom": -2.141, "structure_is_from": "the Materials Project"}], "energy_above_that_mixture_meV_per_atom": -25}, "notes_on_the_results": {"notes": ["Through its 8 O, Sr shares edges with 1 Fe and 2 Se, and corners with 4 Sr, 2 Fe and 4 Se. Through its 6 O, Fe1 shares edges with 3 Sr, and corners with 6 Se. Through its 6 O, Fe2 shares corners with 6 Sr and 6 Se. Through its 3 O, Se shares an edge with 1 Sr, and corners with 2 Sr and 2 Fe.", "The relaxed crystal is itself among the listed phases, one from the Materials Project, and the Materials Project or the COD lists a sample in its space group.", "Its opposed Fe moments are equal, as in an antiferromagnet, and it counts as ferrimagnetic only because no symmetry relates their sites.", "Occupations of the d shells' natural orbitals, out of 1 for each spin, with U = 2.5 eV on Fe: Fe1, majority 1.00 × 3, 0.99 × 2 and minority 0.24 × 2, 0.10, 0.08 × 2; Fe2, majority 1.00 × 2, 0.99 × 3 and minority 0.24 × 2, 0.09, 0.08 × 2.", "The band gap runs from the top of the valence bands at the zone-boundary point k = (0, 0.5, 1) in the spin of the positive moments to the bottom of the conduction bands at the zone-boundary point k = (0, 0.5, 1) in the other. The least direct gap within one spin lies at the zone-boundary point k = (0, 0.5, 1). Here k is in the reciprocal axes of the conventional cell."]}, "run_times": {"relaxation_and_ground_state": ["The learned potential PET-OMat, first guess at the structure, which DFT may not use (58 atoms): 13 s on 4 vCPUs (AMD EPYC).", "r²SCAN+U single point, 11 runs (spin-polarised): from 15 s (58 atoms, 16 k-points, light settings) to 3.1 min (116 atoms, 32 k-points) on 16 vCPUs (AMD EPYC), summing to 8.8 min.", "r²SCAN+U single point (58 atoms, 16 k-points, light settings): 23 s on 4 vCPUs (AMD EPYC).", "r²SCAN+U relaxation (58 atoms, 16 k-points, spin-polarised, 5 steps): 37 s on 16 vCPUs (AMD EPYC).", "r²SCAN+U single point with band energies, 2 runs (58 atoms, 64 k-points, spin-polarised): 82 s (bands at 27 k-points) and 88 s (bands at 29 k-points) on 16 vCPUs (AMD EPYC).", "Together these used 3.3 vCPU-hours."]}}